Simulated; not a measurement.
{"step": "SiH2I2* → SiH2I* + I*", "covered_by": "Cl*, 9 in the cell, or 7.8 a nm²", "face": "NiSi₂(111)", "about": "Part of a network of reactions for the thermal atomic layer deposition of NiSi2 on itself. The slab was cut from the crystal at rev-vdW-DF2's lattice (a = 5.437 Å), and is 10.9 Å thick, with its lowest 50% of atoms held and Si outermost. In rev-vdW-DF2 it had the lowest surface energy of 18 endings of 9 low-index faces that aren't polar, each in its smallest cell, at chemical potentials midway between those of the film's equilibria with its two neighbouring solids. In rev-vdW-DF2's tests of this slab with Cl, CO and an adatom, a finer k-mesh than the energies' moved an energy of adsorption by up to 0.02 eV (2.5%), a wider cell (where the site was the same) by 0.009 eV (1.1%), and more held layers by 0.01 eV (1.2%), where the percentages are of those energies' mean size.", "method": "Plane-wave PAW DFT in our DFT code. rev-vdW-DF2 made the structures and vibrations, from starts that learned potentials proposed, and r²SCAN+rVV10, optB88-vdW and RPBE are single points on those structures. optB88-vdW is close kin to rev-vdW-DF2, so their agreement shows little. RPBE has no dispersion, so it binds large fragments too weakly, to the slab and to each other. A star marks what is adsorbed. Energies are electronic, with no zero-point energy unless they say so. PET-MAD ran with D3 dispersion. The slab is Ni36Si72, with its lowest 54 atoms held, in a cell of 1.15 nm² by 30 Å, with a dipole correction. Its k-mesh is 2×2 shifted for structures and 3×3 shifted for energies, which are extrapolated from a Gaussian smearing of 0.2 eV. Each energy had a search for lower electronic states. rev-vdW-DF2's also tested for a magnet, and the other methods have spin only where it found one. In a bond or a structure the slab's atoms are marked (s) and the layer's (l), and z is from the slab's highest atom under the layer alone. Atoms count as bonded within 1.22 times the sum of their covalent radii plus 0.1 Å, and hollows of different stacking aren't told apart. Wavenumbers are with the slab held still, so by the reduced mass the stretch of a bond to one of its atoms is too low, by up to about half where that atom is much the lighter. The layer is held still too, so the stretch of a heavy atom's bond to one of its light atoms can be several times too low. The layer's copies are spectators, and whatever the equation names is added to them. Every structure has that same count, which stay whole on the slab but are arranged anew, and its energy is taken against the layer alone, as its own search arranged it, which needn't be the lowest way. What is added can squeeze the spectators into the rest of a small cell, which can cost more than on a wide face at this coverage. Only a metal atom that is added, bare or in a complex, may bond to spectators, and not if one of its ligands is their like. Any other bond to one counts as another species, and so as another step. Whether such a layer would form, or last at a process's temperature, isn't tested here. Each reactant and product is at its lowest found, in a cell of its own with the whole layer. But SiH2I2* was sought by landing the free molecule, so a lower form may lie behind a barrier. A path may pass through such a form, and the values still count from the given one.", "the_layer_alone_in_rev-vdW-DF2": {"copies_by_their_bonds": {"Cl to 1 Si": 9}}, "search": "The learned potential PET-MAD began 18 scans and 40 guesses with the bonds half made, tried tops in 112 further arrangements of the spectators, and refined the lowest. DFT tried 2 of its lowest paths, and a lower one may exist. Moves between sites, of the spectators too, are taken to be faster than the step.", "known_errors": ["Against 15 barriers of small molecules on Ru, Rh, Ir and NiAl, derived from measurements (three are those of functionals that match molecular beams, one of them RPBE), the mean absolute error was 0.41 eV (46% of the mean size) in rev-vdW-DF2, 0.50 (55%) in r²SCAN+rVV10, 0.35 (39%) in optB88-vdW and 0.16 (18%) in RPBE. On average rev-vdW-DF2 put the 7 from the gas 0.56 eV (77%) too low, the 5 splittings on the surface 0.29 eV (31%) too low and the 3 recombinations 0.28 eV (22%) too high. In rev-vdW-DF2, 29 differences between them of over 0.2 eV (0.87 on average) were 58% off, and 86% had the right sign. So rev-vdW-DF2 missed our pass mark (0.2 eV and 25%, with differences under 50% off and 85% right in sign). RPBE met it. Trends between faces are barely tested. No measured case had a halogen, a precursor or a large ligand, or was on Mo or a silicide.", "That check is of clean faces. Among spectators only two values were checked, water's binding among O on Ru and CO's barrier to burning among O on Rh (with 0.44 of a layer, against the measured 0.5), and the mean absolute error was 0.18 eV (20% of the mean size) in rev-vdW-DF2, 0.33 (37%) in r²SCAN+rVV10, 0.18 (21%) in optB88-vdW and 0.27 (30%) in RPBE. These are too few for a pass.", "A lower arrangement may exist. A fragment that is no step's reactant has seldom had such a start.", "Of 161 random states and tops on covered faces, a search twice as long from another seed found one lower by over 0.1 eV for 29 (18%), by 1.12 eV at most, and only a higher one for 25. It found one for 1 of the 2 that had none.", "In 14 random cases with no spin in the narrower cells, VASP's r²SCAN+rVV10 gave the saddles' heights over their two ends within 0.008 eV of this program's on average (1.0% of their mean size), and 0.04 eV at worst."], "outcome": "The top is a saddle that was converged on DFT's forces, with a negative curvature along its mode. DFT relaxations from its two sides gave the structures before and after it. Those could stop at 0.05 eV/Å, so either may be a shelf and no true minimum.", "top_above_the_reactants_eV": {"covered": {"rev-vdW-DF2": 2.74, "r²SCAN+rVV10": 3.06, "optB88-vdW": 2.82, "RPBE": 4.21, "range": "1.47 eV, 46% of their mean size (0.32 eV without RPBE)"}, "clean": {"rev-vdW-DF2": 0.24, "r²SCAN+rVV10": 0.31, "optB88-vdW": 0.26, "RPBE": 0.41}}, "top_above_the_free_molecule_eV": {"covered": {"rev-vdW-DF2": 2.41, "r²SCAN+rVV10": 2.71, "optB88-vdW": 2.36, "RPBE": 4.37, "range": "2.01 eV, 68% of their mean size (0.35 eV without RPBE)", "signs": "agree"}, "clean": {"rev-vdW-DF2": -0.3, "r²SCAN+rVV10": -0.24, "optB88-vdW": -0.39, "RPBE": 0.67}}, "top_above_the_products_eV": {"covered": {"rev-vdW-DF2": 0.92, "r²SCAN+rVV10": 1.03, "optB88-vdW": 0.97, "RPBE": 0.87, "range": "0.16 eV, 17% of their mean size (0.11 eV without RPBE)"}, "clean": {"rev-vdW-DF2": 1.31, "r²SCAN+rVV10": 1.54, "optB88-vdW": 1.33, "RPBE": 1.4}}, "reaction_energy_eV": {"covered": {"rev-vdW-DF2": 1.82, "r²SCAN+rVV10": 2.03, "optB88-vdW": 1.85, "RPBE": 3.34, "range": "1.52 eV, 67% of their mean size (0.21 eV without RPBE)", "signs": "agree"}, "clean": {"rev-vdW-DF2": -1.08, "r²SCAN+rVV10": -1.23, "optB88-vdW": -1.07, "RPBE": -0.99}}, "rise_of_the_top_from_the_clean_face_eV": {"rev-vdW-DF2": 2.72, "r²SCAN+rVV10": 2.94, "optB88-vdW": 2.74, "RPBE": 3.71, "range": "0.99 eV, 33% of their mean size (0.22 eV without RPBE)", "signs": "agree"}, "rates": {"about": "By transition-state theory, at kT/h over the highest in free energy of the top and the two sides, with no tunnelling, diffusion or count of equivalent paths. Where two fragments meet, a constant is per site, and is to be multiplied by both coverages. The adsorbate's atoms vibrate harmonically on a rigid slab, with imaginary modes and those under 50 cm⁻¹ raised to that, which understates the entropy of what is loosely bound. They leave out the layer's own vibrations and the entropy of its arrangements.", "°C": [200, 300, 400], "forward": {"rev-vdW-DF2_zero_point_change_to_the_top_eV": -0.01, "rev-vdW-DF2_prefactor_over_the_top_at_300_°C_per_s": "3.9e+11", "log10_rate_constant_per_s": {"rev-vdW-DF2": [-17.5, -12.4, -8.8], "r²SCAN+rVV10": [-20.9, -15.2, -11.2], "optB88-vdW": [-18.3, -13.1, -9.4], "RPBE": [-33.1, -25.3, -19.8], "range": [15.6, 12.9, 11.0], "range_without_RPBE": [3.4, 2.8, 2.4]}}, "backward": {"rev-vdW-DF2_zero_point_change_to_the_top_eV": -0.01, "rev-vdW-DF2_prefactor_over_the_top_at_300_°C_per_s": "1.5e+12", "log10_rate_constant_per_s": {"rev-vdW-DF2": [2.5, 4.2, 5.4], "r²SCAN+rVV10": [1.4, 3.3, 4.6], "optB88-vdW": [2.0, 3.8, 5.0], "RPBE": [3.1, 4.7, 5.8], "range": [1.7, 1.4, 1.2], "range_without_RPBE": [1.1, 0.9, 0.8]}}, "from_the_gas": {"about": "Of an ideal gas that is trapped at every collision, and then either leaves or takes this step, on 15 sites a nm². It assumes a free way to where the path begins, which may be a ready hole in the layer, so the real chance may be orders of magnitude lower.", "collisions_per_site_and_s_at_10_Pa": [4800.0, 4400.0, 4000.0], "log10_chance_per_collision_if_the_way_in_is_free": {"rev-vdW-DF2": [-31.4, -26.7, -23.4], "r²SCAN+rVV10": [-34.6, -29.4, -25.6], "optB88-vdW": [-30.8, -26.3, -23.0], "RPBE": [-52.3, -44.0, -38.1], "range": [21.5, 17.7, 15.1], "range_without_RPBE": [3.8, 3.1, 2.6]}}}, "in_rev-vdW-DF2": {"apart": {"SiH2I2*": "it lies clear of the slab", "I*": "I to 1 Si", "SiH2I*": "Si to 1 Si"}, "along_the_path": {"before": {"eV_against_the_top_on_the_structures_mesh": -1.67, "parting_I1–Si2_Å": 2.45, "bonded": "it lies clear of the slab"}, "top": {"eV_against_the_top_on_the_structures_mesh": 0.0, "parting_I1–Si2_Å": 2.78, "bonded": "I to 1 Si; Si to 1 Si"}, "after": {"eV_against_the_top_on_the_structures_mesh": -0.19, "parting_I1–Si2_Å": 3.51, "bonded": "I to 1 Si; Si to 1 Si"}}, "at_the_top": {"bonds_to_the_slab_Å": {"I1–Si(s)": [2.62], "Si2–Si(s)": [2.71]}, "own_bonds_Å": {"I1–Si2": 2.78, "Si2–H3": 1.48, "Si2–H4": 1.48, "Si2–I5": 2.53}, "bader_charge_e": -0.02, "bader_charges_e": {"I1": -0.24, "Si2": 1.87, "H3": -0.58, "H4": -0.61, "I5": -0.46}, "work_function_eV": {"the_layer_alone": 5.79, "with_it": 5.6}, "wavenumbers_cm-1": "32i 32 39 68 82 118 165 186 285 408 667 726 841 2179 2219", "to_the_nearest_spectators_Å": ["H3–Cl(l) 2.33", "H3–Cl(l) 2.41", "H4–Cl(l) 2.90"], "structure_Å": "I1 0.00 0.00 2.99; Si2 -0.98 -2.60 2.80; H3 -0.91 -4.02 2.41; H4 -2.37 -2.19 3.12; I5 0.19 -3.01 5.00; Si(s) 0.50 0.65 0.50; Si(s) -0.79 -2.41 0.11; Cl(l) 0.87 -5.46 2.01; Cl(l) -2.83 -5.41 1.96; Cl(l) -5.00 -2.55 1.98"}}, "notes": ["In RPBE the reactant lies above the free molecule at this structure, so barriers and rates from that state mean little there."], "notes_on_the_results": {"doubts": ["I*, with the layer, moves an atom of the slab by about 1.03 Å, so it doesn't simply lie on the face as that was cut.", "SiH2I*, with the layer, moves an atom of the slab by about 1.19 Å, so it doesn't simply lie on the face as that was cut.", "The top, with the layer, moves an atom of the slab by about 1.05 Å, so it doesn't simply lie on the face as that was cut."]}, "run_times": ["a search for a fragment's layers with the learned potential PET-MAD (126 atoms): 3,204 s on 16 vCPUs (AMD EPYC).", "anneals by molecular dynamics, and relaxations with a learned potential, and not DFT (117 atoms): 28 s on one shared H100.", "relaxations with a learned potential, and not DFT (117 atoms): 1 s on one shared H100.", "rev-vdW-DF2 relaxation of a slab in our DFT code, 2 runs (117 atoms): 87 to 153 s each on 16 vCPUs (AMD EPYC).", "rev-vdW-DF2 single point on a slab in our DFT code, with a search for lower electronic states, 4 runs (117 to 122 atoms): 42 to 847 s each on 16 vCPUs (AMD EPYC, Intel Xeon).", "a search for a fragment's poses with the learned potential PET-MAD (113 atoms): 579 s on 16 vCPUs (AMD EPYC).", "a search for a step's saddles with the learned potential PET-MAD, 2 runs (113 to 122 atoms): 2,275 to 2,824 s each on 16 vCPUs (AMD EPYC, Intel Xeon).", "a search for a fragment's poses among spectators with the learned potential PET-MAD (122 atoms): 368 s on 16 vCPUs (Intel Xeon).", "rev-vdW-DF2 search for a saddle and its ends in our DFT code, with the learned potential PET-MAD choosing the steps (122 atoms): 1,994 s on 16 vCPUs (AMD EPYC).", "r²SCAN+rVV10 single point on a slab in our DFT code, with a search for lower electronic states, 2 runs (117 to 122 atoms): 245 to 407 s each on 16 vCPUs (AMD EPYC, Intel Xeon).", "optB88-vdW single point on a slab in our DFT code, with a search for lower electronic states, 2 runs (117 to 122 atoms): 77 to 80 s each on 16 vCPUs (AMD EPYC).", "RPBE single point on a slab in our DFT code, with a search for lower electronic states, 2 runs (117 to 122 atoms): 54 to 71 s each on 16 vCPUs (AMD EPYC).", "rev-vdW-DF2 force constants of an adsorbate by finite differences in our DFT code (122 atoms): 470 s on 16 vCPUs (AMD EPYC)."]}